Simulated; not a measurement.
{"formula": "La2AgZn2", "space_group": "C2/m", "property": "relaxed structure and formation energy", "method": {"name": "r²SCAN", "program": "dft", "known_error": "On alloys and other crystals with few anions or none in our tests, it missed measured formation enthalpies by 0.05 eV per atom and volumes by 1.5% on average. Its competing phases and elements may have used any of our builds. Put on one zero, their energies agreed within 0.13 meV per atom in nine of ten, but about one magnetic run in fifty ended in another state."}, "notes": ["A learned potential took the relaxation's first steps, and DFT finished it. No distortion of lower symmetry was looked for, except any that an order of spins or orbitals brings, so the crystal may be unstable against one.", "The hull is built from a list of measured and predicted phases of these elements, in the same method. Most of those were relaxed by a learned potential and then loosely by DFT, which in a few left the potential's cell as it was.", "In our tests the cohesive energies of 22 transition metals missed by 0.4 eV per atom on average, and a compound carries its elements' errors in proportion.", "The states at the Fermi level are averaged over about 0.1 eV.", "A label such as La1 counts that element's sites, in the structure's order.", "The formation energy is relative to double hcp La, fcc Ag and hcp Zn.", "Our list of phases has no other structure of this formula, so none was compared."], "structure": {"cell": {"a": 10.399, "b": 4.761, "c": 11.177, "beta": 115.66}, "sites": [["La", "4i", 0.0223, 0, 0.3365], ["La", "4i", 0.2045, 0, 0.1098], ["Ag", "4i", 0.2714, 0, 0.6535], ["Zn", "4i", 0.362, 0, 0.4357], ["Zn", "4i", 0.4992, 0, 0.1108]], "relaxed_in": "r²SCAN", "before_relaxation": {"source": "a calculated one from the Alexandria database", "space_group": "C2/m", "cell": {"a": 10.586, "b": 4.765, "c": 11.124, "beta": 115.83}, "sites": [["La", "4i", 0.0209, 0, 0.3361], ["La", "4i", 0.1981, 0, 0.1086], ["Ag", "4i", 0.2722, 0, 0.6537], ["Zn", "4i", 0.362, 0, 0.4355], ["Zn", "4i", 0.4919, 0, 0.1114]]}}, "values": {"formation_energy_eV_per_atom": -0.322, "energy_above_hull_meV_per_atom": 25, "cohesive_energy_eV_per_atom": 3.06, "band_gap_eV": 0.0, "states_at_fermi_level_per_eV_per_atom": 0.68, "unenhanced_sommerfeld_coefficient_mJ_per_K2_per_mol_of_atoms": 1.61, "density_g_per_cm3": 6.88, "volume_Å3_per_atom": 24.94, "magnetic_order": "none", "dimensions_of_bonding": 3, "is_polar": false, "nearest_neighbours_Å": {"Zn–Zn": 2.48, "Ag–Zn": 2.68, "La–Zn": 3.06, "La–Ag": 3.1}, "neighbours": {"La1": "4 Ag (1 at 3.10, 2 at 3.17 and 1 at 3.36 Å), 7 Zn at 3.21 to 3.40 Å and 4 La (1 at 3.76, 1 at 3.88 and 2 at 3.97 Å)", "La2": "6 Zn at 3.06 to 3.42 Å, 2 Ag at 3.49 Å and 6 La at 3.76 to 3.97 Å", "Ag": "4 Zn (1 at 2.68, 2 at 2.72 and 1 at 2.97 Å) and 6 La at 3.10 to 3.49 Å", "Zn1": "1 Zn at 2.60 Å, 3 Ag (2 at 2.72 and 1 at 2.97 Å) and 6 La at 3.21 to 3.36 Å", "Zn2": "1 Zn at 2.48 Å, 1 Ag at 2.68 Å (Zn–Zn–Ag 126°) and 7 La at 3.06 to 3.42 Å"}, "lowest_mixture_of_other_formulas": [{"formula": "LaZn2", "space_group": "Imma", "share_of_atoms": 0.6, "formation_energy_eV_per_atom": -0.4, "structure_is_from": "the Materials Project"}, {"formula": "LaAg", "space_group": "Pnma", "share_of_atoms": 0.4, "formation_energy_eV_per_atom": -0.268, "structure_is_by_analogy": true}], "energy_above_that_mixture_meV_per_atom": 25}, "notes_on_the_results": {"notes": ["No lower state came from starting with parallel or opposed spins."]}, "run_times": {"relaxation_and_ground_state": ["The learned potential PET-MAD, first guess at the structure, which DFT may not use (10 atoms): 13 s on 4 vCPUs (AMD EPYC).", "r²SCAN single point, 3 runs (10 atoms): from 10 s (128 k-points, light settings) to 54 s (50 k-points, spin-polarised) on 4 vCPUs (AMD EPYC), summing to 75 s.", "r²SCAN single point, 9 runs: from 11 s (10 atoms, 128 k-points, spin-polarised, light settings) to 39 s (20 atoms, 81 k-points, spin-polarised, light settings) on 16 vCPUs, summing to 2.9 min.", "r²SCAN relaxation, 2 runs (10 atoms, 192 k-points): 11 s (2 steps) and 33 s (9 steps) on 16 vCPUs (AMD EPYC).", "r²SCAN single point with band energies (10 atoms, 192 k-points, bands at 278 k-points): 20 s on 16 vCPUs (AMD EPYC).", "Together these used 69 vCPU-minutes."]}}